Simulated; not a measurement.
{"formula": "AgInF6", "space_group": "R-3", "property": "electric field gradients and quadrupole couplings", "method": {"name": "r²SCAN", "program": "dft", "known_error": "In our tests on 74 crystals, none a known magnet or with a U, 83 quadrupole couplings lay typically 10% from the measured ones, but small ones can be far off, and in four salts with nearly degenerate d orbitals Fe's Mössbauer splittings were mostly 1.6 to 3 times too large."}, "notes": ["The gradients are for atoms at rest. Vzz is the tensor's principal value of largest size. A coupling is the size of eQVzz/h, for the isotope's tabulated quadrupole moment Q (Stone, IAEA, INDC(NDS)-0833, 2021).", "Spin–orbit coupling is left out, which can move the gradients at and beside In. In our tests it moved some heavy elements' by next to nothing, and Bi's in Bi₂Se₃ by over half.", "The gradients are those of the magnetic state, whose order, uneven filling of the orbitals or slight distortion can give a site a gradient or an asymmetry that the structure's symmetry forbids. Where it makes a site's atoms differ, the largest is given. An NQR line leaves out the hyperfine field of that order, which would split it.", "The remaining notes are on the crystal's structure and ground state.", "r²SCAN can choose the wrong magnetic order, or give one to a crystal that really has none."], "caution": "The crystal's structure or ground state is in some doubt; see the notes after the results.", "structure": {"cell": {"a": 5.139, "c": 14.564}, "sites": [["Ag", "3a", 0, 0, 0], ["In", "3b", 0, 0, 0.5], ["F", "18f", 0.0025, 0.3459, 0.7504]], "relaxed_in": "r²SCAN", "starting_structure": "a calculated one from the Alexandria database"}, "values": {"sites": {"Ag": {"Vzz_1e21_V_per_m2": -0.027, "asymmetry": 0.0}, "In": {"Vzz_1e21_V_per_m2": -1.26, "asymmetry": 0.0, "Vzz_axis": "along c", "isotope": "115In", "quadrupole_coupling_size_MHz": 23.5, "highest_NQR_line_MHz": 3.92}, "F": {"Vzz_1e21_V_per_m2": 15.7, "asymmetry": 0.38}}}, "ground_state": {"method": "r²SCAN", "program": "dft", "energy_above_hull_meV_per_atom": 41, "magnetic_order": "antiferromagnetic"}, "notes_on_the_results": {"notes": ["By Löwdin's projections, In's p orbital along the axis of Vzz holds 0.32 electrons, and the two across it 0.31 each on average. These counts move charge from anions to cations, so they compare only between sites with like neighbours, and to about 0.03 electron. In our tests an imbalance of under 0.2 electron followed the gradient poorly.", "The remaining notes are on the crystal's structure and ground state.", "Without a U, the gap in r²SCAN of a compound with moments on an open d shell can be several times too narrow."]}, "run_times": {"this_property": ["r²SCAN single point with electric field gradients (16 atoms, 256 k-points, spin-polarised): 18 s on 16 vCPUs (AMD EPYC).", "r²SCAN single point (16 atoms, 256 k-points, spin-polarised): 18 s on 16 vCPUs (AMD EPYC).", "Together these used 9.6 vCPU-minutes."]}}